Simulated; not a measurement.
{"formula": "Ta3W2Ir", "space_group": "P4/mmm", "property": "Mössbauer parameters", "of": {"nucleus": "193Ir"}, "method": {"name": "r²SCAN", "program": "dft", "known_error": "These runs use's own PAW data, which differ from the ground state's."}, "notes": ["Spin–orbit coupling is left out, which can move the gradients at and beside Ta, W and Ir. In our tests it moved some heavy elements' by next to nothing, and Bi's in Bi₂Se₃ by over half."], "structure": {"cell": {"a": 3.231, "c": 9.548}, "sites": [["Ta", "1a", 0, 0, 0], ["Ta", "2g", 0, 0, 0.3331], ["W", "2h", 0.5, 0.5, 0.1704], ["Ir", "1d", 0.5, 0.5, 0.5]], "relaxed_in": "r²SCAN", "starting_structure": "a calculated one from the Alexandria database"}, "values": {"sites": {"Ir": {"isomer_shift_mm_per_s": 1.38, "quadrupole_splitting_mm_per_s": -3.92, "Vzz_1e21_V_per_m2": -25.4, "asymmetry": 0, "Vzz_axis": "along c"}}}, "ground_state": {"method": "r²SCAN", "program": "dft", "energy_above_hull_meV_per_atom": 82, "magnetic_order": "none"}, "notes_on_the_results": {"notes": ["The parameters are for atoms at rest. Velocities are for the γ ray of 73 keV. The splitting has the sign of eQVzz, for the ground level's tabulated quadrupole moment Q of +751 mb (Stone, IAEA, INDC(NDS)-0833, 2021).", "By Löwdin's projections in the DFT code, Ir's d orbitals hold 7.93 electrons, and dxy + dx²−y² − (dxz + dyz)/2 − dz² is +0.05, with z along the axis of Vzz. These counts move charge from anions to cations, so they compare only between sites with like neighbours, and to about 0.03 electron. A positive imbalance makes Vzz more positive, but uneven p orbitals, which aren't counted, often outweigh it.", "The isomer shift is against Ir metal, from the density at the nucleus by a straight line that is fitted to the measured shifts of 7 sites. So few sites make the known error itself unsure, and five of them are complex ions, which we calculated in salts of our own choice."]}, "run_times": {"this_property": ["r²SCAN single point with electric field gradients (6 atoms, 3,888 k-points): 75 s on 4 vCPUs (Intel Xeon).", "r²SCAN single point with electric field gradients on a coarser k-mesh as a check (6 atoms, 1,960 k-points): 49 s on 4 vCPUs (Intel Xeon).", "r²SCAN single point (6 atoms, 864 k-points): 11 s on 4 vCPUs (AMD EPYC).", "Together these used 9.0 vCPU-minutes."]}}